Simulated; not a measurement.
{"step": "N2H4* + O* → NH2NH* + OH*", "face": "Mo(111)", "about": "Part of a network of reactions for the thermal atomic layer deposition of Mo on itself. The slab was cut from the crystal at rev-vdW-DF2's lattice (a = 3.149 Å), and is 9.7 Å thick, with its lowest 50% of atoms held. In rev-vdW-DF2 its surface energy is 8% above that of the lowest face that was tried, (110). In rev-vdW-DF2's tests of this slab with Cl, CO and an adatom, a finer k-mesh than the energies' moved an energy of adsorption by up to 0.03 eV (1.5%), a wider cell (where the site was the same) by 0.010 eV (0.6%), and more held layers by 0.06 eV (3.7%), where the percentages are of those energies' mean size.", "method": "Plane-wave PAW DFT in our DFT code. rev-vdW-DF2 made the structures and vibrations, from starts that learned potentials proposed, and r²SCAN+rVV10, optB88-vdW and RPBE are single points on those structures. optB88-vdW is close kin to rev-vdW-DF2, so their agreement shows little, and RPBE has no dispersion, so it binds large fragments too weakly. A star marks what is adsorbed. Each fragment is alone in its cell on a clean face, where a film that grows is crowded and rough. Energies are electronic, with no zero-point energy unless they say so. The slab is Mo84, with its lowest 42 atoms held, in a cell of 1.20 nm² by 25 Å, with a dipole correction. Its k-mesh is 2×2 shifted for structures and 3×3 shifted for energies, which are extrapolated from a Gaussian smearing of 0.2 eV. Each energy had a search for lower electronic states. rev-vdW-DF2's also tested for a magnet, and the other methods have spin only where it found one. Wavenumbers are with the slab held still, so by the reduced mass the stretch of a bond to one of its atoms is too low, by up to about half where that atom is much the lighter. Reactants and products are each at their lowest found, and apart, from runs that aren't among those timed here. Atoms count as bonded within 1.22 times the sum of their covalent radii plus 0.1 Å, and hollows of different stacking aren't told apart.", "search": "The learned potential PET-MAD began 18 scans and 40 guesses with the bonds half made, and refined the lowest, which it also tried at 24 other places. Another learned potential climbed from 32 copies of the lowest tops. DFT tried 3 of the lowest paths, and a lower one may exist. Moves between sites and conformers are taken to be faster than the step. One calculator jumped between all these structures, which is the likely cause of any warning on its trajectory's energy.", "known_errors": ["Against 15 barriers of small molecules on Ru, Rh, Ir and NiAl, derived from measurements (three are those of functionals that match molecular beams, one of them RPBE), the mean absolute error was 0.41 eV (46% of the mean size) in rev-vdW-DF2, 0.50 (55%) in r²SCAN+rVV10, 0.35 (39%) in optB88-vdW and 0.16 (18%) in RPBE. On average rev-vdW-DF2 put the 7 from the gas 0.56 eV (77%) too low, the 5 splittings on the surface 0.29 eV (31%) too low and the 3 recombinations 0.28 eV (22%) too high. In rev-vdW-DF2, 29 differences between them of over 0.2 eV (0.87 on average) were 58% off, and 86% had the right sign. So rev-vdW-DF2 missed our pass mark (0.2 eV and 25%, with differences under 50% off and 85% right in sign). RPBE met it. Trends between faces are barely tested. No measured case had a halogen, a precursor or a large ligand, or was on Mo or a silicide.", "A random 162 steps were searched again on PET-MAD alone, about three times as hard and from another seed. In rev-vdW-DF2 its top was over 0.1 eV lower (about 14% of a typical barrier) in 24, and that much higher in 11. Only 10 of the lower ones were converged saddles that lead to the products, and those were at most 0.5 eV lower.", "As a test of the program alone, VASP made r²SCAN+rVV10 single points on the same structures for 1099 steps of smaller fragments without spin. Its barriers differed from our DFT code's by a mean 0.004 eV (0.6% of their mean size), and by at most 0.03."], "outcome": "The top is a saddle that was converged on DFT's forces, with a negative curvature along its mode. DFT relaxations from its two sides gave the structures before and after it. Those could stop at 0.05 eV/Å, so either may be a shelf and no true minimum.", "top_above_the_reactants_eV": {"rev-vdW-DF2": 0.1, "r²SCAN+rVV10": 0.08, "optB88-vdW": 0.07, "RPBE": -0.02, "range": "0.12 eV, of values near zero (0.03 eV without RPBE)"}, "reaction_energy_eV": {"rev-vdW-DF2": -0.53, "r²SCAN+rVV10": -0.64, "optB88-vdW": -0.56, "RPBE": -0.66, "range": "0.13 eV, 22% of their mean size (0.11 eV without RPBE)", "signs": "agree"}, "rates": {"about": "By transition-state theory, at kT/h over the highest in free energy of the top and the two sides, with no tunnelling, diffusion or count of equivalent paths. Where two fragments meet, a constant is per site, and is to be multiplied by both coverages. The adsorbate's atoms vibrate harmonically on a rigid slab, with imaginary modes and those under 50 cm⁻¹ raised to that, which understates the entropy of what is loosely bound.", "°C": [200, 300, 400], "forward": {"rev-vdW-DF2_zero_point_change_to_the_top_eV": -0.13, "rev-vdW-DF2_prefactor_over_the_top_at_300_°C_per_s": "3.2e+12", "log10_rate_constant_per_s": {"rev-vdW-DF2": [12.8, 12.8, 12.8], "r²SCAN+rVV10": [13.0, 13.0, 12.9], "optB88-vdW": [13.0, 13.1, 13.0], "RPBE": [13.0, 13.1, 13.1], "range": [0.2, 0.3, 0.3], "range_without_RPBE": [0.2, 0.3, 0.2]}}, "backward": {"rev-vdW-DF2_zero_point_change_to_the_top_eV": -0.09, "rev-vdW-DF2_prefactor_over_the_top_at_300_°C_per_s": "2.5e+12", "log10_rate_constant_per_s": {"rev-vdW-DF2": [6.7, 7.7, 8.4], "r²SCAN+rVV10": [5.7, 6.9, 7.7], "optB88-vdW": [6.5, 7.7, 8.4], "RPBE": [5.5, 6.8, 7.8], "range": [1.2, 0.9, 0.7], "range_without_RPBE": [1.0, 0.8, 0.7]}}}, "in_rev-vdW-DF2": {"apart": {"N2H4*": "N to 1 Mo (×2)", "O*": "O to 4 Mo", "NH2NH*": "N to 2 Mo; N to 1 Mo", "OH*": "O to 2 Mo"}, "along_the_path": {"before": {"eV_against_the_top_on_the_structures_mesh": -0.17, "parting_N1–H2_Å": 1.06, "forming_H2–O7_Å": 1.7, "bonded": "N to 1 Mo (×2); O to 2 Mo"}, "top": {"eV_against_the_top_on_the_structures_mesh": 0.0, "parting_N1–H2_Å": 1.32, "forming_H2–O7_Å": 1.2, "bonded": "N to 1 Mo (×2); O to 2 Mo"}, "after": {"eV_against_the_top_on_the_structures_mesh": -0.52, "parting_N1–H2_Å": 3.53, "forming_H2–O7_Å": 0.97, "bonded": "N to 2 Mo; N to 1 Mo; O to 2 Mo"}}, "at_the_top": {"bonds_to_the_slab_Å": {"N1–Mo(s)": [2.21], "N4–Mo(s)": [2.37], "O7–Mo(s)": [2.02, 2.1]}, "own_bonds_Å": {"N1–H2": 1.32, "N1–H3": 1.03, "N1–N4": 1.48, "N4–H5": 1.03, "N4–H6": 1.03, "H2–O7": 1.2}, "bader_charge_e": -1.11, "bader_charges_e": {"N1": -0.81, "H2": 0.54, "H3": 0.33, "N4": -0.74, "H5": 0.36, "H6": 0.35, "O7": -1.15}, "work_function_eV": {"clean": 4.27, "with_it": 3.63}, "d_band_centre_of_the_bonded_atoms_when_clean_eV": -0.12, "largest_move_of_a_slab_atom_Å": 0.15, "wavenumbers_cm-1": "980i 119 172 226 289 293 393 444 490 603 671 845 1109 1210 1298 1382 1428 1542 3233 3277 3314", "structure_Å": "N1 0.00 0.00 1.78; H2 -0.98 -0.88 1.60; H3 -0.17 0.44 2.70; N4 1.28 -0.72 1.89; H5 1.97 -0.07 2.30; H6 1.16 -1.50 2.56; O7 -1.92 -1.53 1.25; Mo(s) -0.67 1.24 0.07; Mo(s) 2.48 -1.62 0.06; Mo(s) -2.44 -0.70 -0.61; Mo(s) -1.60 -3.13 0.07"}}, "run_times": ["a search for a fragment's poses with the learned potential PET-MAD (90 atoms): 214 s on 16 vCPUs (Intel Xeon).", "a search for a step's saddles with the learned potential PET-MAD (91 atoms): 496 s on 16 vCPUs (AMD EPYC).", "rev-vdW-DF2 search for a saddle and its ends in our DFT code, with the learned potential PET-MAD choosing the steps (91 atoms): 1,979 s on 16 vCPUs (Intel Xeon).", "rev-vdW-DF2 relaxation of a slab in our DFT code (84 atoms): 71 s on 16 vCPUs (Intel Xeon).", "rev-vdW-DF2 single point on a slab in our DFT code, with a search for lower electronic states, 3 runs (84 to 91 atoms): 55 to 929 s each on 16 vCPUs (AMD EPYC, Intel Xeon).", "r²SCAN+rVV10 single point on a slab in our DFT code, with a search for lower electronic states, 2 runs (84 to 91 atoms): 183 to 215 s each on 16 vCPUs (AMD EPYC).", "optB88-vdW single point on a slab in our DFT code, with a search for lower electronic states, 2 runs (84 to 91 atoms): 81 to 117 s each on 16 vCPUs (Intel Xeon).", "RPBE single point on a slab in our DFT code, with a search for lower electronic states, 2 runs (84 to 91 atoms): 168 to 203 s each on 16 vCPUs (Intel Xeon).", "searches for saddles and their ends with a learned potential, and not DFT (91 atoms): 18 s on one shared H100.", "rev-vdW-DF2 force constants of an adsorbate by finite differences in our DFT code, 2 runs (91 atoms): 372 to 1,619 s each on 16 vCPUs (AMD EPYC, Intel Xeon)."]}